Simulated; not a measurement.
{"material": "amorphous Al₂O₃ on monolayer MoSe₂", "family": "amorphous insulators on monolayer channels", "design": {"channel": "MoSe2", "host": "Al", "guest": null, "share": 0.5, "nitrogen": 0}, "what": "one periodic stack of amorphous Al₂O₃ and monolayer MoSe₂, with two interfaces", "formula": "Al58Mo12H8O91Se24", "method": "A stack is periodic, with one perfect trigonal prismatic sheet of 12 formula units between the two faces of a film of the insulator. The film was melted and quenched alone by the learned potential PET-MAD, with every mass set to 25 u, and four hydrogens on each face, which extra anions balance (two H₂O in an oxide). Restraints kept it within 21 Å, the anions apart, and each hydrogen on an anion near its face. That potential, with D3's dispersion, laid the sheet on the film and set the stack's height. Then r²SCAN+rVV10 relaxed its atoms for up to about eight steps at Γ, and r²SCAN at one other k-point lined up the sheet and the film's middle by the potentials at their atoms. The insulator's edges are medians over 6 cells of the glass alone, which PET-MAD quenched and r²SCAN relaxed. They are from PBE0 with 1/ε∞ of exact exchange, in one snapshot of PET-MAD's zero-point and 300 K vibrations. The sheet is cut from the 2H crystal, as r²SCAN+rVV10 relaxes that. Its edges are the free sheet's in HSE06, each moved as spin–orbit coupling moves r²SCAN's. The code is our DFT code, but for the crystal, the spin–orbit shifts and the glass's ε∞, which are VASP's.", "check_against_measurements": {"summary": "This method failed its check, against 20 barriers for holes by photoemission on MoS₂ and WS₂ of one or more layers. A change of insulator was 1.31 eV off (root mean square), where 0.5 was allowed and predicting no change gives 1.28. The values were 1.0 eV off, and the worst, one each of TiO₂ and ZnO, 2.5 eV. Three changes of channel on silica were 0.95 eV off, against 0.57. Six conduction edges by internal photoemission were from 0.4 eV too low to 1.4 eV too high. These figures are from before hydrogen was tethered to the anions in the melt. The channel's gap, which the barrier for electrons subtracts, is unchecked, as are the density, the permittivity and the bonds.", "properties": {}}, "caveats": ["The barriers rest on the dipoles of the film's faces, which the potential and the assumed amount of hydrogen set, and the standard errors leave that out. The potential feels no long-range field, and nothing keeps a film unpolarised. So a stack's barriers are for the film's middle, between faces whose own can differ by 2 eV. An insulator that is grown on a sheet may meet it quite differently, and its screening of the sheet's gap isn't included.", "A stack has a gap if r²SCAN gives it over 0.3 eV at its one k-point. The others are averaged in, and the mean is unsound if they are the majority.", "By our own rule, a cell is partly crystallised if its cations' strongest Bragg peak is over half a perfect crystal's. Glassy ones have 0.15 to 0.4 of it, and some lie between.", "The hybrid's gaps of these glasses can miss those of real films by about 2 eV either way. Silica's is 9.9 eV against a measured 8.9 (Afanas'ev and Stesmans, 2000).", "The quick quench leaves defects in some films, such as molecules of water, or silicon with under four anions."], "this_stack": {"electron_barrier_ev": 1.845, "hole_barrier_ev": 3.605, "r2scan_gap_at_one_k_point_ev": 1.987}, "mean_of_all_stacks": {"electron_barrier_ev": 1.674, "hole_barrier_ev": 3.777, "percent_with_a_gap": 100.0}, "partly_crystallised": false, "strongest_bragg_peak_of_the_cations": 0.26, "closest_pair_across_without_hydrogen": {"atoms": "Se–O", "angstrom": 2.94}, "hydrogens_on_no_anion": 0, "quench_ps": 14.7, "structure_from_learned_potential": {"lattice_angstrom": [[11.46, 0.0, 0.0], [-5.73, 9.924, 0.0], [0.0, 0.0, 24.194]], "sites_fractional": [["Mo", 0.1586, 0.6584, 0.0604], ["Se", 0.8267, 0.3273, 0.9896], ["Se", 0.8236, 0.3224, 0.1241], ["Mo", 0.3256, 0.9938, 0.0596], ["Se", 0.9917, 0.6588, 0.9929], ["Se", 0.9913, 0.658, 0.1288], ["Mo", 0.1598, 0.1609, 0.0604], ["Se", 0.8282, 0.8266, 0.991], ["Se", 0.8247, 0.8269, 0.1283], ["Mo", 0.3257, 0.4928, 0.0593], ["Se", 0.9934, 0.1587, 0.9907], ["Se", 0.9918, 0.1597, 0.1278], ["Mo", 0.4933, 0.8268, 0.0591], ["Se", 0.1596, 0.4943, 0.9908], ["Se", 0.1586, 0.4912, 0.128], ["Mo", 0.4926, 0.3275, 0.0587], ["Se", 0.158, 0.9939, 0.9927], ["Se", 0.1603, 0.9942, 0.1289], ["Mo", 0.6598, 0.6607, 0.0589], ["Se", 0.3249, 0.3262, 0.9908], ["Se", 0.3278, 0.3278, 0.1281], ["Mo", 0.8259, 0.9928, 0.0591], ["Se", 0.4927, 0.6597, 0.9906], ["Se", 0.4926, 0.6604, 0.1268], ["Mo", 0.6579, 0.1581, 0.0568], ["Se", 0.3248, 0.8259, 0.9917], ["Se", 0.3269, 0.8275, 0.1283], ["Mo", 0.8247, 0.4924, 0.0593], ["Se", 0.4902, 0.1594, 0.9897], ["Se", 0.494, 0.1615, 0.1264], ["Mo", 0.9923, 0.8265, 0.0607], ["Se", 0.6601, 0.494, 0.9902], ["Se", 0.6583, 0.4937, 0.1274], ["Mo", 0.9936, 0.3257, 0.0584], ["Se", 0.6592, 0.9905, 0.9897], ["Se", 0.6593, 0.995, 0.1264], ["Al", 0.3904, 0.0477, 0.7747], ["O", 0.8997, 0.5335, 0.4167], ["Al", 0.5872, 0.3292, 0.3771], ["O", 0.9685, 0.2217, 0.2708], ["O", 0.3745, 0.1464, 0.6126], ["Al", 0.7064, 0.7934, 0.5473], ["O", 0.367, 0.1525, 0.7332], ["O", 0.0255, 0.7982, 0.46], ["O", 0.8186, 0.9386, 0.3166], ["Al", 0.4439, 0.7947, 0.7422], ["O", 0.5734, 0.4759, 0.8166], ["Al", 0.0157, 0.3858, 0.6674], ["O", 0.5844, 0.3319, 0.2455], ["Al", 0.1768, 0.7513, 0.7514], ["O", 0.7469, 0.6368, 0.2948], ["O", 0.7667, 0.5313, 0.6452], ["O", 0.9245, 0.3843, 0.5045], ["Al", 0.8352, 0.2513, 0.5539], ["Al", 0.3517, 0.4639, 0.683], ["Al", 0.5411, 0.8323, 0.3898], ["Al", 0.2269, 0.5225, 0.5921], ["O", 0.8678, 0.3424, 0.6184], ["Al", 0.1305, 0.7625, 0.6202], ["O", 0.0148, 0.077, 0.6007], ["Al", 0.3998, 0.0636, 0.3094], ["Al", 0.7897, 0.0157, 0.461], ["O", 0.58, 0.3899, 0.5716], ["Al", 0.4819, 0.4775, 0.5679], ["O", 0.0268, 0.6523, 0.7909], ["O", 0.3009, 0.1433, 0.3101], ["Al", 0.1755, 0.6898, 0.3202], ["O", 0.2121, 0.6936, 0.3911], ["Al", 0.0235, 0.8292, 0.5341], ["O", 0.8364, 0.3594, 0.2434], ["O", 0.5831, 0.8421, 0.2424], ["O", 0.5045, 0.0562, 0.2553], ["O", 0.493, 0.4237, 0.6744], ["O", 0.0525, 0.006, 0.2658], ["O", 0.6916, 0.411, 0.7338], ["Al", 0.6592, 0.5277, 0.7007], ["O", 0.1043, 0.2138, 0.3535], ["O", 0.3795, 0.3878, 0.51], ["Al", 0.3136, 0.2931, 0.3417], ["O", 0.2084, 0.8636, 0.5608], ["Al", 0.7341, 0.7674, 0.3298], ["O", 0.2965, 0.2406, 0.4158], ["O", 0.2946, 0.441, 0.3228], ["O", 0.1908, 0.7917, 0.6844], ["O", 0.7468, 0.161, 0.7473], ["O", 0.9568, 0.3265, 0.3788], ["O", 0.9398, 0.0087, 0.4453], ["O", 0.9732, 0.2164, 0.6897], ["Al", 0.0895, 0.2176, 0.6419], ["Al", 0.113, 0.1373, 0.4179], ["O", 0.3939, 0.5208, 0.7537], ["O", 0.7894, 0.3624, 0.8228], ["O", 0.1094, 0.223, 0.4834], ["O", 0.5329, 0.7699, 0.7949], ["Al", 0.8789, 0.373, 0.431], ["O", 0.4726, 0.968, 0.7374], ["O", 0.432, 0.7439, 0.4475], ["O", 0.916, 0.9525, 0.6958], ["Al", 0.7437, 0.547, 0.5739], ["O", 0.4937, 0.394, 0.3433], ["Al", 0.4176, 0.6058, 0.2998], ["O", 0.8137, 0.734, 0.3878], ["O", 0.5456, 0.8139, 0.5686], ["Al", 0.5243, 0.8564, 0.5023], ["Al", 0.0117, 0.5493, 0.5345], ["O", 0.6969, 0.9911, 0.4013], ["O", 0.9017, 0.6143, 0.5424], ["O", 0.932, 0.4455, 0.7119], ["Al", 0.6025, 0.8419, 0.6375], ["O", 0.5172, 0.1555, 0.3623], ["Al", 0.645, 0.1011, 0.3704], ["O", 0.6905, 0.0073, 0.6656], ["Al", 0.9742, 0.078, 0.3008], ["Al", 0.8457, 0.6043, 0.3534], ["Al", 0.6072, 0.4692, 0.2847], ["Al", 0.2331, 0.3918, 0.4846], ["Al", 0.8442, 0.8433, 0.7533], ["O", 0.8879, 0.8745, 0.5373], ["O", 0.1164, 0.5991, 0.5966], ["O", 0.8534, 0.1152, 0.5229], ["O", 0.6841, 0.7511, 0.8527], ["Al", 0.3752, 0.236, 0.6758], ["Al", 0.1359, 0.401, 0.3566], ["O", 0.6956, 0.6766, 0.7374], ["Al", 0.9133, 0.3353, 0.3052], ["Al", 0.5499, 0.2291, 0.5913], ["O", 0.2863, 0.491, 0.8514], ["Al", 0.4733, 0.8847, 0.2742], ["O", 0.0955, 0.3523, 0.6022], ["O", 0.0734, 0.4301, 0.7996], ["O", 0.557, 0.7136, 0.347], ["Al", 0.6145, 0.0904, 0.6988], ["O", 0.6768, 0.8525, 0.484], ["O", 0.216, 0.4641, 0.4224], ["O", 0.9407, 0.8365, 0.8048], ["O", 0.5419, 0.18, 0.8113], ["O", 0.2519, 0.8967, 0.3043], ["Al", 0.835, 0.0675, 0.7164], ["O", 0.1347, 0.0226, 0.5225], ["Al", 0.5794, 0.1696, 0.4797], ["Al", 0.2551, 0.6261, 0.4514], ["O", 0.0911, 0.9853, 0.3795], ["O", 0.7182, 0.2231, 0.4297], ["Al", 0.6311, 0.3658, 0.8018], ["Al", 0.7783, 0.3865, 0.6741], ["Al", 0.6751, 0.8988, 0.8293], ["Al", 0.9193, 0.9052, 0.6267], ["O", 0.2566, 0.5366, 0.5199], ["Al", 0.5623, 0.6193, 0.7936], ["O", 0.2819, 0.6889, 0.7679], ["Al", 0.0615, 0.6843, 0.4214], ["O", 0.5284, 0.9988, 0.4803], ["O", 0.1232, 0.6424, 0.4825], ["O", 0.2473, 0.2761, 0.6698], ["O", 0.3779, 0.5164, 0.61], ["O", 0.5019, 0.5452, 0.2537], ["Al", 0.9523, 0.8677, 0.4186], ["O", 0.0952, 0.8163, 0.8962], ["Al", 0.9495, 0.4694, 0.786], ["O", 0.6428, 0.6176, 0.5499], ["O", 0.5032, 0.9313, 0.3449], ["Al", 0.4079, 0.274, 0.4714], ["O", 0.1956, 0.4796, 0.6917], ["O", 0.4137, 0.1438, 0.5099], ["O", 0.7921, 0.9593, 0.7751], ["Al", 0.6997, 0.1768, 0.8164], ["Al", 0.1479, 0.9754, 0.3113], ["Al", 0.2786, 0.0384, 0.5545], ["O", 0.0819, 0.4972, 0.3085], ["O", 0.5705, 0.3244, 0.449], ["Al", 0.0035, 0.0703, 0.5261], ["O", 0.663, 0.2127, 0.546], ["Al", 0.064, 0.8089, 0.8268], ["O", 0.472, 0.7443, 0.6797], ["O", 0.024, 0.7059, 0.3423], ["O", 0.0026, 0.8123, 0.613], ["O", 0.3374, 0.7093, 0.286], ["O", 0.7305, 0.4321, 0.3387], ["Al", 0.2338, 0.5152, 0.7697], ["O", 0.7392, 0.8178, 0.6205], ["O", 0.6786, 0.041, 0.8549], ["O", 0.2325, 0.9015, 0.7938], ["Al", 0.6553, 0.2333, 0.2586], ["O", 0.7388, 0.1935, 0.3122], ["O", 0.6174, 0.2213, 0.6577], ["H", 0.6769, 0.8988, 0.2528], ["H", 0.9859, 0.2372, 0.2317], ["H", 0.5449, 0.6031, 0.2222], ["H", 0.863, 0.441, 0.2232], ["H", 0.1799, 0.8235, 0.9057], ["H", 0.3187, 0.4278, 0.8543], ["H", 0.7675, 0.7532, 0.8614], ["H", 0.1905, 0.4427, 0.8608]]}, "structure_after_r2scan": {"lattice_angstrom": [[11.46, 0.0, 0.0], [-5.73, 9.924, 0.0], [0.0, 0.0, 24.194]], "sites_fractional": [["Mo", 0.0861, 0.6249, 0.0611], ["Se", 0.7536, 0.2929, 0.9905], ["Se", 0.7477, 0.2873, 0.1266], ["Mo", 0.2527, 0.9601, 0.0603], ["Se", 0.92, 0.6259, 0.9924], ["Se", 0.9192, 0.6242, 0.13], ["Mo", 0.0873, 0.1263, 0.0616], ["Se", 0.7557, 0.7935, 0.9922], ["Se", 0.7536, 0.7928, 0.1295], ["Mo", 0.2539, 0.4595, 0.0606], ["Se", 0.9212, 0.1257, 0.9919], ["Se", 0.9196, 0.1264, 0.1295], ["Mo", 0.4217, 0.7924, 0.0608], ["Se", 0.0871, 0.4596, 0.9918], ["Se", 0.0863, 0.4578, 0.1293], ["Mo", 0.4205, 0.2931, 0.0597], ["Se", 0.0858, 0.9606, 0.9925], ["Se", 0.088, 0.9597, 0.1302], ["Mo", 0.5872, 0.6264, 0.0602], ["Se", 0.2525, 0.2924, 0.9919], ["Se", 0.2557, 0.2937, 0.1297], ["Mo", 0.7535, 0.9596, 0.0605], ["Se", 0.4207, 0.6258, 0.9916], ["Se", 0.4205, 0.626, 0.1294], ["Mo", 0.5839, 0.1238, 0.058], ["Se", 0.2548, 0.7922, 0.9935], ["Se", 0.2544, 0.7936, 0.1294], ["Mo", 0.7526, 0.4589, 0.0602], ["Se", 0.4172, 0.1253, 0.9902], ["Se", 0.4203, 0.1266, 0.1282], ["Mo", 0.9214, 0.793, 0.0613], ["Se", 0.5876, 0.4603, 0.991], ["Se", 0.5866, 0.4593, 0.1283], ["Mo", 0.9198, 0.292, 0.06], ["Se", 0.5867, 0.9567, 0.9907], ["Se", 0.587, 0.9618, 0.1279], ["Al", 0.4043, 0.0529, 0.7756], ["O", 0.9187, 0.5436, 0.4164], ["Al", 0.6073, 0.3387, 0.3766], ["O", 0.9885, 0.231, 0.27], ["O", 0.3919, 0.1544, 0.612], ["Al", 0.7224, 0.8016, 0.547], ["O", 0.3812, 0.155, 0.7323], ["O", 0.0431, 0.807, 0.4601], ["O", 0.8363, 0.9475, 0.3154], ["Al", 0.4596, 0.8009, 0.7428], ["O", 0.5887, 0.4828, 0.8162], ["Al", 0.032, 0.3942, 0.6674], ["O", 0.6059, 0.3414, 0.2447], ["Al", 0.1928, 0.7583, 0.7521], ["O", 0.7663, 0.6465, 0.2943], ["O", 0.7821, 0.539, 0.6451], ["O", 0.9415, 0.3941, 0.504], ["Al", 0.8523, 0.2609, 0.5534], ["Al", 0.3666, 0.4691, 0.6834], ["Al", 0.5606, 0.8424, 0.3893], ["Al", 0.2448, 0.5316, 0.5921], ["O", 0.8848, 0.3521, 0.618], ["Al", 0.1476, 0.7721, 0.6208], ["O", 0.0299, 0.0863, 0.5998], ["Al", 0.4199, 0.0774, 0.307], ["Al", 0.8073, 0.0252, 0.4608], ["O", 0.5973, 0.3986, 0.5716], ["Al", 0.499, 0.4857, 0.5677], ["O", 0.041, 0.6584, 0.7901], ["O", 0.3192, 0.1545, 0.3093], ["Al", 0.1938, 0.6977, 0.3199], ["O", 0.2297, 0.7018, 0.3908], ["Al", 0.0403, 0.8374, 0.5343], ["O", 0.8594, 0.3669, 0.2406], ["O", 0.5979, 0.8475, 0.2424], ["O", 0.5254, 0.0664, 0.2539], ["O", 0.5074, 0.4284, 0.6752], ["O", 0.071, 0.0136, 0.2662], ["O", 0.7074, 0.4181, 0.7338], ["Al", 0.6739, 0.5338, 0.7006], ["O", 0.1212, 0.2231, 0.3531], ["O", 0.3966, 0.3961, 0.5101], ["Al", 0.3339, 0.3042, 0.3412], ["O", 0.2258, 0.8719, 0.5612], ["Al", 0.753, 0.7767, 0.329], ["O", 0.3149, 0.2518, 0.4151], ["O", 0.3139, 0.451, 0.3229], ["O", 0.2085, 0.8002, 0.685], ["O", 0.7614, 0.1679, 0.7477], ["O", 0.9749, 0.3363, 0.3782], ["O", 0.9576, 0.0177, 0.4455], ["O", 0.9877, 0.224, 0.6895], ["Al", 0.1044, 0.225, 0.642], ["Al", 0.1312, 0.1475, 0.4174], ["O", 0.4096, 0.5277, 0.7538], ["O", 0.8044, 0.369, 0.8229], ["O", 0.1276, 0.232, 0.4832], ["O", 0.5473, 0.775, 0.7957], ["Al", 0.8965, 0.3826, 0.4304], ["O", 0.4879, 0.974, 0.7386], ["O", 0.4502, 0.7538, 0.4468], ["O", 0.9305, 0.9617, 0.6946], ["Al", 0.7608, 0.5555, 0.5737], ["O", 0.5138, 0.4034, 0.3424], ["Al", 0.4363, 0.6159, 0.2993], ["O", 0.8329, 0.7442, 0.3872], ["O", 0.5587, 0.822, 0.5686], ["Al", 0.5405, 0.8657, 0.5021], ["Al", 0.0297, 0.5586, 0.5345], ["O", 0.7168, 0.0018, 0.4007], ["O", 0.9203, 0.6246, 0.543], ["O", 0.9475, 0.4525, 0.7118], ["Al", 0.6171, 0.8503, 0.6372], ["O", 0.536, 0.1655, 0.3608], ["Al", 0.6637, 0.1109, 0.3693], ["O", 0.7047, 0.0158, 0.6654], ["Al", 0.9926, 0.087, 0.3], ["Al", 0.8652, 0.6145, 0.353], ["Al", 0.6274, 0.4785, 0.284], ["Al", 0.2509, 0.4012, 0.4848], ["Al", 0.8591, 0.8513, 0.7517], ["O", 0.9045, 0.8827, 0.5377], ["O", 0.1344, 0.6085, 0.5968], ["O", 0.8706, 0.1252, 0.5223], ["O", 0.7029, 0.7586, 0.8513], ["Al", 0.39, 0.2415, 0.6757], ["Al", 0.1542, 0.41, 0.3565], ["O", 0.7107, 0.6837, 0.7366], ["Al", 0.9331, 0.3449, 0.3042], ["Al", 0.5678, 0.2381, 0.5911], ["O", 0.2986, 0.4901, 0.8504], ["Al", 0.4907, 0.8943, 0.2741], ["O", 0.1129, 0.3615, 0.6025], ["O", 0.0877, 0.4368, 0.7993], ["O", 0.576, 0.7225, 0.347], ["Al", 0.6287, 0.098, 0.6996], ["O", 0.6939, 0.8627, 0.4843], ["O", 0.2335, 0.4731, 0.4226], ["O", 0.9597, 0.8484, 0.8019], ["O", 0.5569, 0.1866, 0.8113], ["O", 0.2735, 0.9092, 0.3036], ["Al", 0.8492, 0.0751, 0.7158], ["O", 0.1515, 0.0306, 0.5226], ["Al", 0.5968, 0.1791, 0.479], ["Al", 0.2734, 0.6354, 0.4512], ["O", 0.1113, 0.9958, 0.3801], ["O", 0.7356, 0.2336, 0.4286], ["Al", 0.6472, 0.3727, 0.8021], ["Al", 0.7947, 0.3945, 0.674], ["Al", 0.6906, 0.9052, 0.8292], ["Al", 0.9347, 0.9143, 0.6254], ["O", 0.2752, 0.5462, 0.52], ["Al", 0.5785, 0.6265, 0.7935], ["O", 0.2974, 0.6951, 0.7683], ["Al", 0.0806, 0.6941, 0.4214], ["O", 0.5472, 0.0087, 0.479], ["O", 0.1416, 0.6514, 0.4826], ["O", 0.2617, 0.2814, 0.6702], ["O", 0.3944, 0.5232, 0.6105], ["O", 0.5221, 0.5562, 0.2537], ["Al", 0.9713, 0.8774, 0.4183], ["O", 0.0834, 0.8015, 0.8969], ["Al", 0.9635, 0.4755, 0.7859], ["O", 0.6595, 0.6261, 0.5498], ["O", 0.5236, 0.9413, 0.3444], ["Al", 0.4253, 0.283, 0.4709], ["O", 0.211, 0.4854, 0.6925], ["O", 0.4301, 0.1517, 0.5088], ["O", 0.8041, 0.9646, 0.7737], ["Al", 0.7151, 0.1832, 0.8172], ["Al", 0.1676, 0.9851, 0.3116], ["Al", 0.2959, 0.0467, 0.5539], ["O", 0.101, 0.5064, 0.3083], ["O", 0.5877, 0.3335, 0.4484], ["Al", 0.0212, 0.0793, 0.5255], ["O", 0.68, 0.222, 0.5454], ["Al", 0.0753, 0.8127, 0.8267], ["O", 0.4889, 0.7521, 0.6802], ["O", 0.0437, 0.7165, 0.3419], ["O", 0.0206, 0.8231, 0.6135], ["O", 0.3556, 0.7187, 0.2863], ["O", 0.7504, 0.4428, 0.3382], ["Al", 0.2491, 0.5211, 0.7704], ["O", 0.754, 0.8274, 0.6199], ["O", 0.6959, 0.0477, 0.8555], ["O", 0.2467, 0.9067, 0.7957], ["Al", 0.6775, 0.2426, 0.2557], ["O", 0.7582, 0.2049, 0.3112], ["O", 0.6342, 0.2293, 0.6577], ["H", 0.6928, 0.9061, 0.2503], ["H", 0.983, 0.2345, 0.2302], ["H", 0.5704, 0.6186, 0.224], ["H", 0.8863, 0.4478, 0.2198], ["H", 0.1414, 0.7692, 0.9097], ["H", 0.3385, 0.4333, 0.8535], ["H", 0.7859, 0.7611, 0.861], ["H", 0.2049, 0.4385, 0.8623]]}, "definitions": "The barrier for holes is the channel's valence edge less the insulator's, and that for electrons is the insulator's conduction edge less the channel's. By our own rule, the glass's valence edge passes over one filled level for every 20 anions, which in oxides usually puts it 0.2 to 0.7 eV under the highest, and with nitrogen can put it further. Its conduction edge passes over up to as many empty levels that are spread over fewer than ten atoms.", "run_times": ["r²SCAN and HSE06 on the channel in our DFT code, 2 runs (3 to 12 atoms): 10 to 58 s each on 16 vCPUs (AMD EPYC).", "melt, quench and vibrations of the glass with PET-MAD, 6 runs (125 atoms): 1,840 to 2,189 s each on 4 vCPUs (Intel Xeon).", "r²SCAN relaxation of the glass in our DFT code, 6 runs (125 atoms): 111 to 282 s each on 16 vCPUs (AMD EPYC, Intel Xeon).", "levels of the glass in our DFT code, once with HSE06 and twice with dielectric-dependent PBE0, 6 runs (125 atoms): 141 to 354 s each on 16 vCPUs (AMD EPYC, Intel Xeon).", "melt and quench of the film with PET-MAD, 16 runs (157 atoms): 1,715 to 5,771 s each on 4 vCPUs (AMD EPYC).", "relaxation of the sheet on the film with PET-MAD and D3, 16 runs (193 atoms): 701 to 1,358 s each on 4 vCPUs (AMD EPYC).", "r²SCAN+rVV10 relaxation of the stack in our DFT code, 16 runs (193 atoms): 76 to 397 s each on 16 vCPUs (AMD EPYC, Intel Xeon)."]}